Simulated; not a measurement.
{"formula": "Na2MgPb", "space_group": "P6_3/mmc", "property": "electric field gradients and quadrupole couplings", "method": {"name": "r²SCAN", "program": "dft", "known_error": "In our tests on 74 crystals, 83 quadrupole couplings of various elements lay typically 10% from the measured ones, and within 25% four times in five, though small ones can be far off."}, "notes": ["The gradients are for atoms at rest. Vzz is the tensor's principal value of largest size. A coupling is the size of eQVzz/h, for the isotope's tabulated quadrupole moment Q (Stone, IAEA, INDC(NDS)-0833, 2021).", "Spin–orbit coupling is left out, which can move the gradients at and beside Pb. In our tests it moved some heavy elements' by next to nothing, and Bi's in Bi₂Se₃ by over half.", "We haven't compared a gradient at Pb with measurement, so the known error doesn't cover it."], "caution": "Some of these results are doubtful; see the notes after them.", "structure": {"cell": {"a": 5.094, "c": 10.13}, "sites": [["Na", "4f", "1/3", "2/3", 0.5803], ["Mg", "2b", 0, 0, 0.25], ["Pb", "2c", "1/3", "2/3", 0.25]], "relaxed_in": "r²SCAN", "starting_structure": "a measured one from the Crystallography Open Database"}, "values": {"sites": {"Na": {"Vzz_1e21_V_per_m2": -0.33, "asymmetry": 0.0, "Vzz_axis": "along c (along its bonds to Na and Pb)", "isotope": "23Na", "quadrupole_coupling_size_MHz": 0.835, "highest_NQR_line_MHz": 0.418}, "Mg": {"Vzz_1e21_V_per_m2": 2.61, "asymmetry": 0.0, "isotope": "25Mg", "quadrupole_coupling_size_MHz": 12.5, "highest_NQR_line_MHz": 3.76}, "Pb": {"Vzz_1e21_V_per_m2": 7.65, "asymmetry": 0.0}}}, "ground_state": {"method": "r²SCAN", "program": "dft", "energy_above_hull_meV_per_atom": 0, "magnetic_order": "none"}, "notes_on_the_results": {"notes": ["At Mg and Pb, a coarser mesh of k-points may change the gradient by up to a quarter, or by 0.04 × 10²¹ V/m² where it is small.", "The remaining notes are on the crystal's structure and ground state.", "An estimate puts this formula's other structure higher. It rests on a stored DFT result in the DFT code's r²SCAN+rVV10, shifted by a fit to the scale of the DFT code's r²SCAN. Only the shift depends on a structure that a learned potential relaxed.", "The ground state's bands, in r²SCAN, touch or overlap only slightly, and that functional can close a real gap."]}, "run_times": {"this_property": ["r²SCAN single point with electric field gradients (8 atoms, 2,048 k-points): 7 s on 16 vCPUs (AMD EPYC).", "r²SCAN single point with electric field gradients (8 atoms, 1,183 k-points): 14 s on 4 vCPUs (AMD EPYC).", "Together these used 2.8 vCPU-minutes."]}}